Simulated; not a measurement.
{"formula": "CaSn2Te4", "space_group": "Cmcm", "property": "plasma frequency and Fermi velocity", "method": {"name": "r²SCAN+rVV10", "program": "The DFT code and BoltzTraP2 26.3.1", "known_error": "In our tests on 28 metals, its plasma frequencies missed the measured ones by 13% in the median and were mostly too high, most of all in the magnets Fe and FeSn, at 1.7 and 2.6 times the measured."}, "notes": ["BoltzTraP2 interpolated the bands from 4167 irreducible k-points. The sums over the Fermi surface are at 300 K, without spin–orbit coupling. The plasma frequency is Drude's, unscreened. All electrons are taken to have one mean free path λ, which isn't calculated. Correlations that make electrons heavier are left out."], "caution": "Some of these results are doubtful; see the notes after them.", "values": {"plasma_frequency_eV": 0.72, "rms_fermi_velocity_1e5_m_per_s": 3.01, "resistivity_times_mean_free_path_1e-16_ohm_m2": 336, "lowest_plasma_frequency_eV": 0.46, "highest_plasma_frequency_eV": 1.05, "resistivity_times_mean_free_path_along_best_axis_1e-16_ohm_m2": 161, "resistivity_times_mean_free_path_along_worst_axis_1e-16_ohm_m2": 821}, "structure": {"cell": {"a": 4.443, "b": 14.592, "c": 13.869}, "sites": [["Ca", "4c", 0, 0.0938, 0.25], ["Sn", "8f", 0, 0.3627, 0.062], ["Te", "4a", 0, 0, 0], ["Te", "4c", 0, 0.4471, 0.25], ["Te", "8f", 0, 0.2751, 0.6417]], "relaxed_in": "r²SCAN+rVV10", "starting_structure": "a calculated one from the Alexandria database"}, "ground_state": {"method": "r²SCAN+rVV10", "program": "dft", "energy_above_hull_meV_per_atom": 84, "magnetic_order": "none"}, "notes_on_the_results": {"notes": ["The plasma frequency is 1.05 eV along c, 0.48 along b and 0.46 along a, with a root mean square of 0.72. On their own k-mesh, these sums have 0.070 states per eV and atom at the Fermi level.", "The resistivity times λ is 161 × 10⁻¹⁶ Ω m² along c, 679 along b and 821 along a, with a harmonic mean of 336.", "In this method it has few carriers, whose number rests on a slight overlap of the bands, so these figures are only rough.", "The remaining notes are on the crystal's structure and ground state.", "The ground state's bands, in r²SCAN+rVV10, touch or overlap only slightly, and that functional can close a real gap."]}, "run_times": {"this_property": ["r²SCAN+rVV10 single point with band energies, 13 runs (14 atoms, 96 k-points): from 17 s (bands at 50 k-points) to 2.1 min (bands at 1,605 k-points) on 16 vCPUs (AMD EPYC), summing to 15 min.", "BoltzTraP2, band interpolation and Boltzmann transport, 5 runs (14 atoms, 4 bands): from 2 s (50 irreducible k-points) to 10 s (1,605 irreducible k-points) on 4 vCPUs (AMD EPYC), summing to 20 s.", "BoltzTraP2, band interpolation and Boltzmann transport (14 atoms, 4 bands, 4,167 irreducible k-points): 56 s on 32 vCPUs (AMD EPYC).", "Together these used 4.4 vCPU-hours."]}}